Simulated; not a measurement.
{"formula": "Li4CuI5", "space_group": "R3m", "property": "orbital make-up of the electronic states", "method": {"name": "r²SCAN+rVV10, with Löwdin's projections of the states", "program": "our DFT code", "known_error": "In our tests on 61 crystals, our DFT code and VASP agreed within 0.05 eV on a centre and 1 point on a share nine times in ten, but another choice of orbitals often changes a share by 10 to 60% of itself, and typically moves a centre by 0.1 eV, or by 0.3 for an early metal's d and 0.7 for a metal's p."}, "notes": ["Our DFT code projects the states on free atoms' orbitals, made orthogonal by Löwdin's method, and our own script averages over energy, so counts and shares are approximate.", "A shell's centre is the mean energy of the middle 80% of its filled states, over all its element's atoms, and its marks are the means around their 10% and 90% points. Its count includes its share of the bonds, so a formally empty shell has one too.", "Energies are from the valence-band top, and states are counted down to −12 eV, or −17 for I 5p. A shell may have gaps between its marks, so its centre is a mean and needn't be a level. Weight in a distant band can pull a mark far out, and the centre too.", "The shares of the highest filled and the lowest empty state are means over any states that are degenerate with them. Those within 0.3 eV can differ, since a flatter band nearby can outweigh that state.", "These states are calculated without spin–orbit coupling, which would split I 5p.", "The remaining notes are on the crystal's structure and ground state.", "r²SCAN binds monovalent Cu in halides too weakly against divalent Cu and the metal, by 0.3 to 0.5 eV for each Cu atom in our tests against measurement. So it makes the real CuCl, CuBr and CuI unstable, and halides with less Cu too stable.", "r²SCAN+rVV10 puts Cu's and Ag's filled d levels too high, so such a compound's gap is typically 1 to 2 eV too narrow, and can close."], "caution": "Some of these results are doubtful; see the notes after them.", "structure": {"cell": {"a": 4.403, "c": 54.707}, "sites": [["Li", "3a", 0, 0, 0], ["Li", "3a", 0, 0, 0.197], ["Li", "3a", 0, 0, 0.4011], ["Li", "3a", 0, 0, 0.5985], ["Cu", "3a", 0, 0, 0.7982], ["I", "3a", 0, 0, 0.0502], ["I", "3a", 0, 0, 0.2471], ["I", "3a", 0, 0, 0.4512], ["I", "3a", 0, 0, 0.6486], ["I", "3a", 0, 0, 0.8461]], "relaxed_in": "r²SCAN+rVV10", "starting_structure": "a calculated one from the Alexandria database"}, "values": {"filled_shells": {"Cu 3d": {"electrons_per_atom": 9.9, "centre_eV": -1.19, "lower_mark_eV": -2.9, "upper_mark_eV": -0.5}, "I 5p": {"electrons_per_atom": 5.6, "centre_eV": -2.96, "lower_mark_eV": -4.0, "upper_mark_eV": -1.9}}, "shares_within_0.3_eV_of_the_valence_band_top_percent": {"Cu 3d": 63, "I 5p": 35, "the rest": 2}, "shares_within_0.3_eV_of_the_conduction_band_bottom_percent": {"I 5p": 9, "the rest": 90}, "shares_of_the_highest_filled_state_percent": {"Cu 3d": 61, "I 5p": 38, "the rest": 1}, "shares_of_the_lowest_empty_state_percent": {"I 5p": 6, "the rest": 94}}, "ground_state": {"method": "r²SCAN+rVV10", "program": "our DFT code", "energy_above_hull_meV_per_atom": 17, "magnetic_order": "none"}, "notes_on_the_results": {"notes": ["The rest of the states lies in shells that aren't named, such as most elements' outer s, or in no orbital, as between the atoms. At the conduction-band bottom it is so large that the named shells are a poor description. Most metals' empty p shells aren't projected on, so their neighbours' counts and shares take in part of that weight."]}, "run_times": {"this_property": ["Our DFT code, r²SCAN+rVV10 single point with density of states (10 atoms, 7×7×7 k-mesh, 15×15×15 k-mesh for the density of states): 86 s on 16 vCPUs (Intel Xeon)."]}}